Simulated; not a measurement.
{"formula": "CsBiMgTe3", "space_group": "P2_1/m", "property": "effective masses", "method": {"name": "r²SCAN+rVV10 without spin–orbit coupling or phonons, as the bare bands' conductivity masses, averaged over each edge's carriers at 300 K", "program": "The DFT code and BoltzTraP2 26.3.1", "known_error": "Without spin–orbit coupling, masses in compounds of Tl, Pb, Bi, Po or At can be far off, and in our tests on two lead chalcogenides were about four times the measured ones or more."}, "notes": ["A carrier's mass is the harmonic mean over directions.", "The distance to the next band is the least at one k-point, among the states within 0.1 eV of the edge.", "Spin–orbit coupling on its heavy atoms can change the masses markedly.", "Coordinates of k are in the reciprocal axes of the conventional cell.", "The remaining notes are on the crystal's structure and ground state.", "Without spin–orbit coupling, the gap in r²SCAN+rVV10 of a compound of Pb, Bi or Po can be far wider than the real one, as it is in PbTe and Bi₂Te₃.", "With spin–orbit coupling a gap in r²SCAN+rVV10 is usually too narrow, so it needn't be nearer the real one than the gap without."], "values": {"electron_mass_mₑ": 0.32, "electron_masses_by_direction_mₑ": {"along b": 0.13, "at 4° from a": 0.65, "at 4° from the normal to the ab plane": 4.8}, "electron_density_of_states_mass_mₑ": 0.62, "effective_density_of_conduction_states_at_300_K_per_cm3": 1.2e+19, "conduction_bottom_at": "zone-boundary point k = (0.5, 0, 0)", "distance_to_the_next_conduction_band_eV": 0.35, "hole_mass_mₑ": 0.74, "hole_masses_by_direction_mₑ": {"along b": 0.32, "at 3° from a": 1.1, "at 3° from the normal to the ab plane": 18}, "hole_density_of_states_mass_mₑ": 2.1, "effective_density_of_valence_states_at_300_K_per_cm3": 7.7e+19, "valence_top_at": "near k = (0, 0.18, 0.5)", "distance_to_the_next_valence_band_eV": 0.12}, "structure": {"cell": {"a": 10.203, "b": 4.57, "c": 10.89, "beta": 109.55}, "sites": [["Cs", "2e", 0.214, 0.25, 0.2498], ["Bi", "2e", 0.6702, 0.25, 0.1234], ["Mg", "2e", 0.0856, 0.25, 0.6136], ["Te", "2e", 0.1171, 0.25, 0.877], ["Te", "2e", 0.5282, 0.25, 0.8373], ["Te", "2e", 0.7981, 0.25, 0.4602]], "relaxed_in": "r²SCAN+rVV10", "starting_structure": "a calculated one from the Alexandria database"}, "ground_state": {"method": "r²SCAN+rVV10", "program": "dft", "energy_above_hull_meV_per_atom": 13, "magnetic_order": "none"}, "run_times": {"this_property": ["r²SCAN+rVV10 single point with band energies, 6 runs (12 atoms, 24 k-points): from 9 s (bands at 39 k-points) to 46 s (bands at 320 k-points) on 16 vCPUs (Intel Xeon), summing to 3.0 min.", "r²SCAN+rVV10 single point with band energies (12 atoms, 24 k-points, bands at 1 k-point): 15 s on 4 vCPUs (Intel Xeon).", "BoltzTraP2, band interpolation and Boltzmann transport (12 atoms, 6 bands, 785 irreducible k-points): 27 s on 4 vCPUs (AMD EPYC).", "Together these used 51 vCPU-minutes."]}}